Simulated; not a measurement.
{"material": "amorphous Ta₇₂Hf₂₂Zr₆ oxide", "family": "optical oxide films and glasses", "design": {"base": "Ta", "second": "Hf", "second_percent": 22, "third": "Zr", "third_percent": 6, "fourth": null, "fourth_percent": 0}, "nominal_atomic_percent": {"Hf": 6.55, "O": 70.24, "Ta": 21.43, "Zr": 1.79}, "method": "One cell of this glass, which learned potentials quenched from the melt and DFT then relaxed. One cell's values scatter about the glass's. Springs kept the hot anions from pairing. So fast a quench leaves more disorder than a real glass has, and the composition may really crystallise or unmix. VASP then calculated the cells in r²SCAN+rVV10 at one k-point, without spin. A cell counts as relaxed if no force is over 0.15 eV/Å. A learned potential proposes how the ions follow a strain or a field, and directions in which it slides are pinned. That can leave one cell's modulus a fifth too high. The moduli are Voigt's averages, an upper bound. Neighbours are counted within 1.32 times the cation's usual distance to its three nearest anions, and their means are over the cations. The mean bond length averages each kind of bond's median. The formation energy is from the elements' crystals and molecules, whose runs had their own cutoff and k-meshes, with no correction. The electrons' responses are plain r²SCAN's. The spectrum is of independent electrons on a finer mesh, with the empty bands raised by HSE06's shift. Tauc's line is fitted where α is 30,000 to 200,000 per cm, and no gap is given where it ends well below the cells' lowest transitions. The index is at 633 nm, from ε∞ in a finite field, with that spectrum's dispersion.", "check_against_measurements": {"summary": "Against measurements on dense films and bulk glasses of oxides and oxynitrides, this method's mean error, and its root-mean-square error in a change, were: density 1% low and 5% (45 cases); Young's modulus 18% low and 21% (29 cases); index 1% high and 3% (34 cases); dielectric constant κ 3% low and 37% (76 cases); Tauc gap 13% low and 23% (31 cases, and 1 with no value). Over amorphous materials of all sorts, they were 1% high and 2% for 50 bond lengths, and 1% high and 13% for 53 coordination numbers. No formation energy or thermal conductivity was compared.", "properties": {"density": {"bar": "met", "least_change_taken_as_resolved": "12%"}, "Young's modulus": {"bar": "missed, with an error in a change of 21% (23% among films), against a bar of 11% and 64% for predicting no change", "least_change_taken_as_resolved": "26%"}, "refractive index": {"bar": "missed, with an error in a change of 4.1% among films, against a bar of 3.5% and 19% for predicting no change", "least_change_taken_as_resolved": "7%"}, "dielectric constant κ": {"bar": "missed, with an error in a change of 37% (45% among films), against a bar of 15% and 90% for predicting no change", "least_change_taken_as_resolved": "57%"}, "Tauc gap": {"bar": "missed, with an error in a change of 23%, against a bar of 9% and 39% for predicting no change", "least_change_taken_as_resolved": "26%"}, "mean bond length": {"bar": "missed, with an error in a change of 2.7% among films, against a bar of 2% and 22% for predicting no change", "least_change_taken_as_resolved": "4%"}, "mean coordination number": {"bar": "missed, with an error in a change of 13% (15% among films), against a bar of 10% and 69% for predicting no change", "least_change_taken_as_resolved": "17%"}}}, "atoms_in_the_cell": {"Hf": 7, "O": 73, "Ta": 22, "Zr": 2}, "density_g_per_cm3": 7.727, "youngs_modulus_gpa": 107.872, "mean_coordination": 5.839, "mean_bond_length_angstrom": 2.017, "formation_energy_ev_per_atom": -3.191, "static_dielectric_constant": 18.288, "refractive_index": 2.091, "tauc_gap_ev": 4.785, "bulk_modulus_gpa": 90.781, "shear_modulus_gpa": 41.427, "electronic_dielectric_constant": 4.202, "hse06_gap_between_levels_at_gamma_ev": 4.552, "failures": [], "structure_from_the_learned_potential": {"cubic_cell_side_angstrom": 11.271, "positions_angstrom": {"Hf": [[2.589, 1.926, 9.193], [9.66, 4.13, 1.937], [5.273, 7.953, 5.653], [11.254, 4.458, 10.334], [10.767, 3.165, 5.092], [2.457, 7.734, 1.089], [2.3, 7.996, 4.831]], "O": [[10.587, 1.285, 5.803], [3.535, 4.816, 8.731], [9.842, 6.748, 5.507], [5.404, 3.34, 7.245], [4.64, 8.01, 1.128], [2.571, 6.7, 7.428], [10.177, 2.951, 9.381], [3.959, 6.833, 4.971], [9.238, 4.581, 11.172], [7.189, 8.007, 2.255], [8.503, 10.399, 8.632], [5.368, 7.693, 7.721], [2.591, 5.78, 1.724], [4.322, 3.978, 0.433], [5.454, 6.078, 9.688], [10.764, 11.233, 0.441], [0.533, 5.184, 8.502], [7.684, 9.784, 4.439], [0.911, 8.965, 0.18], [2.871, 8.538, 3.018], [7.712, 3.785, 2.434], [10.21, 2.419, 3.212], [10.975, 7.627, 7.617], [1.865, 3.506, 10.495], [4.458, 2.165, 9.513], [0.495, 7.615, 2.081], [1.706, 0.268, 5.125], [1.08, 6.561, 4.322], [3.415, 4.467, 5.82], [5.74, 10.659, 7.759], [0.756, 9.212, 5.228], [7.307, 7.673, 10.497], [7.082, 7.318, 5.217], [9.218, 9.02, 1.15], [11.235, 6.381, 10.803], [6.304, 5.478, 1.067], [2.736, 2.732, 2.304], [2.894, 0.285, 8.005], [0.401, 4.128, 1.133], [1.048, 0.603, 2.307], [5.624, 1.775, 1.946], [7.588, 1.737, 7.806], [5.113, 4.112, 3.551], [1.907, 0.663, 10.587], [0.497, 4.765, 6.125], [9.471, 8.27, 3.648], [10.076, 8.64, 9.996], [9.678, 9.848, 6.197], [7.292, 3.894, 9.165], [9.341, 4.012, 6.552], [0.184, 10.454, 7.879], [6.201, 10.368, 1.751], [1.331, 2.797, 4.49], [5.155, 9.264, 4.109], [9.876, 10.745, 3.211], [6.906, 3.187, 5.281], [3.68, 0.096, 3.013], [8.082, 1.061, 10.414], [4.008, 1.847, 4.946], [3.537, 9.227, 6.212], [8.229, 0.319, 1.722], [9.472, 2.341, 0.828], [6.941, 5.427, 7.105], [8.332, 8.161, 7.451], [3.512, 8.892, 9.136], [3.04, 9.909, 0.964], [2.857, 6.882, 10.53], [9.74, 6.304, 1.802], [9.11, 5.861, 8.573], [6.662, 2.844, 0.057], [10.271, 4.833, 3.788], [1.888, 2.927, 7.655], [5.906, 11.25, 10.432]], "Ta": [[2.432, 1.417, 3.847], [5.945, 3.717, 1.916], [7.116, 0.256, 8.821], [8.603, 2.977, 10.339], [0.107, 10.827, 6.015], [7.465, 3.629, 7.014], [10.412, 5.836, 7.264], [1.368, 10.841, 0.648], [10.548, 7.802, 0.506], [8.599, 8.368, 5.414], [2.422, 4.053, 1.083], [3.937, 10.081, 7.813], [4.916, 3.382, 5.382], [2.162, 4.732, 7.191], [10.021, 9.158, 8.251], [4.449, 9.788, 2.5], [10.655, 6.707, 3.553], [8.193, 9.73, 2.597], [10.204, 0.873, 2.031], [6.664, 0.839, 0.662], [3.779, 6.863, 8.928], [6.359, 7.285, 0.79]], "Zr": [[7.202, 6.79, 8.572], [5.245, 3.937, 9.785]]}}, "structure_relaxed_by_dft": {"cubic_cell_side_angstrom": 11.224, "positions_angstrom": {"Hf": [[2.495, 1.939, 9.132], [9.616, 4.108, 1.914], [5.236, 7.854, 5.613], [11.16, 4.473, 10.247], [10.817, 3.262, 5.07], [2.365, 7.74, 1.006], [2.248, 7.959, 4.795]], "O": [[10.55, 1.445, 5.842], [3.649, 4.896, 8.64], [9.851, 6.732, 5.445], [5.499, 3.278, 7.347], [4.536, 7.981, 1.012], [2.587, 6.754, 7.349], [10.183, 2.871, 9.372], [3.906, 6.77, 4.917], [9.182, 4.474, 11.11], [6.961, 7.83, 2.13], [8.329, 10.289, 8.526], [5.416, 7.559, 7.695], [2.529, 5.79, 1.629], [4.317, 3.939, 0.44], [5.408, 6.208, 9.887], [10.609, 11.045, 0.654], [0.615, 5.186, 8.447], [7.57, 9.651, 4.435], [0.882, 8.967, 0.066], [2.811, 8.494, 2.962], [7.679, 3.697, 2.434], [10.226, 2.475, 3.224], [10.991, 7.663, 7.565], [1.873, 3.568, 10.392], [4.369, 2.156, 9.514], [0.415, 7.715, 2.001], [1.584, 0.253, 4.936], [1.106, 6.521, 4.156], [3.579, 4.426, 5.848], [5.675, 10.889, 7.697], [0.686, 9.123, 5.157], [7.49, 7.533, 10.511], [7.0, 7.147, 5.101], [9.103, 8.992, 1.195], [11.156, 6.39, 10.738], [6.306, 5.35, 1.057], [2.77, 2.75, 2.29], [2.764, 0.332, 7.912], [0.378, 4.076, 1.077], [1.071, 0.709, 2.26], [5.677, 1.681, 1.992], [7.743, 1.956, 8.299], [5.176, 3.987, 3.617], [1.663, 0.729, 10.477], [0.598, 4.887, 6.057], [9.327, 8.226, 3.588], [10.026, 8.747, 9.902], [9.458, 9.758, 6.139], [7.263, 4.185, 9.235], [9.405, 4.075, 6.557], [0.041, 10.504, 7.591], [6.149, 10.231, 1.691], [1.436, 2.856, 4.522], [5.113, 9.122, 4.023], [10.186, 10.945, 3.737], [7.004, 3.007, 5.403], [3.704, 0.088, 3.004], [8.167, 0.851, 10.539], [4.022, 1.766, 5.018], [3.567, 9.209, 6.141], [8.221, 0.175, 2.027], [9.394, 2.256, 0.884], [6.992, 5.402, 7.012], [8.315, 7.966, 7.418], [3.624, 8.966, 9.048], [2.959, 9.928, 0.935], [2.751, 6.945, 10.39], [9.688, 6.277, 1.742], [9.229, 5.782, 8.637], [6.65, 2.698, 0.005], [10.234, 4.852, 3.746], [1.911, 2.981, 7.581], [5.906, 11.141, 10.462]], "Ta": [[2.466, 1.441, 3.813], [5.913, 3.616, 1.928], [7.065, 0.267, 8.911], [8.563, 2.834, 10.287], [11.068, 10.835, 5.582], [7.548, 3.64, 7.091], [10.452, 5.87, 7.231], [1.286, 10.837, 0.625], [10.438, 7.864, 0.38], [8.499, 8.203, 5.41], [2.394, 4.048, 1.039], [3.914, 10.174, 7.697], [5.011, 3.262, 5.439], [2.244, 4.769, 7.126], [9.994, 9.214, 8.098], [4.358, 9.69, 2.45], [10.605, 6.725, 3.453], [7.904, 9.426, 2.58], [10.146, 0.833, 2.212], [6.754, 0.724, 0.76], [3.784, 6.946, 8.859], [6.183, 7.094, 0.567]], "Zr": [[7.281, 6.609, 8.638], [5.216, 3.913, 9.726]]}}, "run_times": ["melt and quench on the learned potential PET-MAD-S 1.6 (with VASP's single points, to correct its pressure), 6 runs (101 to 104 atoms): 6,402 to 12,570 s each on 4 vCPUs (AMD EPYC, Intel Xeon).", "r²SCAN+rVV10 relaxation in VASP, 6 runs (101 to 104 atoms): 387 to 5,026 s each on 16 vCPUs (AMD EPYC, Intel Xeon).", "r²SCAN response to a field in VASP, 4 runs (101 to 104 atoms): 1,949 to 3,487 s each on 16 vCPUs (AMD EPYC).", "r²SCAN+rVV10 force constants in VASP, 4 runs (101 to 104 atoms): 601 to 921 s each on 16 vCPUs (AMD EPYC, Intel Xeon).", "r²SCAN+rVV10 elastic constants in VASP, 6 runs (101 to 104 atoms): 1,292 to 1,478 s each on 16 vCPUs (AMD EPYC, Intel Xeon).", "HSE06 levels in VASP, 4 runs (101 to 104 atoms): 314 to 1,275 s each on 16 vCPUs (AMD EPYC, Intel Xeon).", "r²SCAN optical spectrum in VASP, 4 runs (101 to 104 atoms): 745 to 1,023 s each on 16 vCPUs (AMD EPYC)."]}